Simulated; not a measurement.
{"formula": "Y5Co4", "space_group": "C2/m", "property": "Bader charges", "method": {"name": "r²SCAN, with Bader's analysis of the density", "program": "our DFT code", "known_error": "In our tests on over 100 crystals, our DFT code's and VASP's mean charges of an element differed by 0.01 e in the median, and by about 0.3 e at most, in perchlorates, where our DFT code's match a calculation with all the electrons."}, "notes": ["Sites are numbered by element in the order of the structure's list, and are given only where an element's atoms differ by 0.05 e or more.", "A Bader charge is not an oxidation state: in a salt it's usually smaller, and in an alloy it also counts how the atoms share the space.", "Our own script averages the atoms' charges, and gives any maximum of the density on a bond between two like atoms of a non-metal or metalloid to those atoms.", "Electrons between the atoms, as in an electride, count as an atom's unless the density has a maximum there.", "The remaining notes are on the crystal's structure and ground state.", "r²SCAN puts the magnetic metals Cr, Fe and Co too low in energy beside many of their compounds, so one that has been made can seem unstable, most of all where that element is among its competing phases.", "r²SCAN can give a metal moments that are too large, or that the real one lacks, and can choose the wrong order."], "caution": "The crystal's structure or ground state is in some doubt; see the notes after the results.", "values": {"mean_charges_e": {"Y": 1.37, "Co": -1.72}, "charges_of_unlike_sites_e": {"Y1": 1.09, "Y2": 1.48, "Y3": 1.41, "Co1": -1.53, "Co2": -1.91}, "mean_basin_volumes_Å3": {"Y": 18.4, "Co": 26.3}}, "structure": {"cell": {"a": 10.606, "b": 4.173, "c": 9.501, "beta": 110.38}, "sites": [["Y", "2a", 0, 0, 0], ["Y", "4i", 0.1109, 0, 0.3952], ["Y", "4i", 0.2364, 0, 0.8227], ["Co", "4i", 0.4134, 0, 0.3901], ["Co", "4i", 0.4567, 0, 0.1773]], "relaxed_in": "r²SCAN", "starting_structure": "a calculated one from the Alexandria database"}, "ground_state": {"method": "r²SCAN", "program": "our DFT code", "energy_above_hull_meV_per_atom": 66, "magnetic_order": "antiferromagnetic"}, "notes_on_the_results": {"notes": ["The remaining notes are on the crystal's structure and ground state.", "In its magnetic order, a distortion strains the crystal by up to 0.7% and shifts atoms by up to 0.02 Å, which is averaged out in the structure that is given."]}, "run_times": {"this_property": ["Our DFT code, r²SCAN single point with Bader charges (18 atoms, 256 k-points, spin-polarised): 5.8 min on 16 vCPUs (AMD EPYC)."]}}